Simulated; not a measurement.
{"formula": "Bi2ZnRhO6", "space_group": "R3", "property": "magnetic ordering temperature, exchange couplings and magnons", "method": {"name": "r²SCAN linear response, with a classical Monte Carlo", "program": "The DFT code and UppASD 6.0.2"}, "notes": ["These values belong to the calculated collinear order, which may well not be the real one, and another order would have others.", "The spins are turned slightly, with all the electrons free to relax, and the energy is mapped on E = −Σ J e·e over pairs of unit vectors, so a positive J favours parallel spins.", "The Curie–Weiss temperature is much rougher than an ordering temperature, and can have the wrong sign where couplings compete.", "A coupling's neighbours are the number of such pairs that an atom of its first site has, on average.", "The values leave out spin–orbit coupling.", "The remaining notes are on the crystal's structure and ground state.", "Without a U, r²SCAN can turn an insulating oxide or halide with moments into a metal.", "The magnetic orders were compared without spin–orbit coupling, which is strong on Rh, and can change which is lowest.", "r²SCAN can give a metal moments that are too large, or that the real one lacks, and can choose the wrong order."], "caution": "Some of these results are doubtful; see the notes after them.", "structure": {"cell": {"a": 5.618, "c": 13.812}, "sites": [["Bi", "3a", 0, 0, 0], ["Bi", "3a", 0, 0, 0.4934], ["Zn", "3a", 0, 0, 0.226], ["Rh", "3a", 0, 0, 0.7124], ["O", "9b", 0.0892, 0.3468, 0.7846], ["O", "9b", 0.0943, 0.7313, 0.2872]], "relaxed_in": "r²SCAN", "starting_structure": "a calculated one from the Alexandria database"}, "values": {"curie_temperature_K": 136, "mean_field_temperature_K": 207, "curie_weiss_temperature_K": 207, "model_keeps_the_order": true, "magnon_bandwidth_meV": 170, "spin_wave_stiffness_meV_Å2": 278, "exchange_stiffness_pJ_per_m": 0.86, "mean_spins_with_what_they_induce_μB": {"Rh": 0.97}, "chief_couplings": [{"pair": "Rh–Rh", "distance_Å": 5.63, "neighbours": 6, "J_meV": 8.3}, {"pair": "Rh–Rh", "distance_Å": 5.63, "neighbours": 6, "J_meV": 2.6}, {"pair": "Rh–Rh", "distance_Å": 9.74, "neighbours": 6, "J_meV": -1.0}, {"pair": "Rh–Rh", "distance_Å": 9.74, "neighbours": 12, "J_meV": -0.1}, {"pair": "Rh–Rh", "distance_Å": 11.24, "neighbours": 6, "J_meV": -0.7}]}, "ground_state": {"method": "r²SCAN", "program": "dft", "energy_above_hull_meV_per_atom": 69, "magnetic_order": "ferromagnetic"}, "notes_on_the_results": {"notes": ["An oxide or a halide without a gap is often a false metal, whose couplings can be far from the real crystal's.", "In this calculation it is a metal.", "All of one atom's couplings add up to: Rh +53.4 meV. The model fades them out between 12 and 24 Å, and each sum is of the faded ones, though the chief couplings are given whole.", "In the model this order is stable against every small turn, so no spiral, canting or other order lies lower.", "Moments this small change their size as they turn, which the model leaves out, so the temperatures may be wrong by a factor of two or more.", "The magnons are from linear spin-wave theory without anisotropy. Their stiffness is the geometric mean of three principal values that run from 170 to 360 meV Å². The higher magnons would be broadened by the electrons' spin flips. The model holds these small moments at a fixed size, so its magnons may be far off.", "The response is on a k-mesh of 729 points, with a smearing of 0.1 eV.", "A metal's distant couplings converge slowly. In our test on 142 metals of up to 16 atoms, by the force theorem, a k-mesh 1.5 times as fine, with the couplings faded out by 36 Å, changed the mean-field temperature by a median 1%. It changed those stiffnesses and magnon speeds that we would give as values by a median 3%, and one in ten by over 14%, and it reversed the order's stability against small turns in 9 of the metals.", "The remaining notes are on the crystal's structure and ground state.", "The Rh ions lie on a symmetry axis and, by a rough count from the net moment, may have their d level partly filled. Uniform strains that split it led to no clearly lower state, but no run started from a Jahn–Teller distortion that alternates from ion to ion. So r²SCAN could have missed a gap that needs such a distortion, or an order of the orbitals or charges."]}, "run_times": {"this_property": ["r²SCAN single point with exchange couplings (10 atoms, 9×9×9 k-mesh, spin-polarised): 6.6 min on 8 vCPUs (Intel Xeon).", "UppASD, classical Heisenberg Monte Carlo temperature scan with the model's ground state and spin waves (1 spin and 229 couplings per cell, supercells of some thousands of spins): 3.2 min on 2 vCPUs (Intel Xeon).", "Together these used 59 vCPU-minutes."]}}